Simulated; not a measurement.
{"formula": "YMg3Zn", "space_group": "P2_1/m", "property": "plasma frequency and Fermi velocity", "method": {"name": "r²SCAN", "program": "The DFT code and BoltzTraP2 26.3.1", "known_error": "In our tests on 28 metals, its plasma frequencies missed the measured ones by 13% in the median and were mostly too high, most of all in the magnets Fe and FeSn, at 1.7 and 2.6 times the measured."}, "notes": ["BoltzTraP2 interpolated the bands from 1830 irreducible k-points. The sums over the Fermi surface are at 300 K, without spin–orbit coupling. The plasma frequency is Drude's, unscreened. All electrons are taken to have one mean free path λ, which isn't calculated. Correlations that make electrons heavier are left out."], "values": {"plasma_frequency_eV": 4.27, "rms_fermi_velocity_1e5_m_per_s": 5.47, "resistivity_times_mean_free_path_1e-16_ohm_m2": 15.9, "lowest_plasma_frequency_eV": 3.03, "highest_plasma_frequency_eV": 5.47, "resistivity_times_mean_free_path_along_best_axis_1e-16_ohm_m2": 10.1, "resistivity_times_mean_free_path_along_worst_axis_1e-16_ohm_m2": 27.7}, "structure": {"cell": {"a": 7.386, "b": 3.983, "c": 8.142, "beta": 106.41}, "sites": [["Y", "2e", 0.1798, 0.25, 0.1643], ["Mg", "2e", 0.0876, 0.25, 0.653], ["Mg", "2e", 0.6564, 0.25, 0.481], ["Mg", "2e", 0.6641, 0.25, 0.0989], ["Zn", "2e", 0.5013, 0.25, 0.7515]], "relaxed_in": "r²SCAN", "starting_structure": "a calculated one from the Alexandria database"}, "ground_state": {"method": "r²SCAN", "program": "dft", "energy_above_hull_meV_per_atom": 52, "magnetic_order": "none"}, "notes_on_the_results": {"notes": ["The plasma frequency is 5.47 eV along b, 3.95 at 7° from the normal to the ab plane and 3.03 at 7° from a, with a root mean square of 4.27. On their own k-mesh, these sums have 0.54 states per eV and atom at the Fermi level.", "The resistivity times λ is 10.1 × 10⁻¹⁶ Ω m² along b, 18.5 at 5° from c and 27.7 at 5° from the normal to the bc plane, with a harmonic mean of 15.9."]}, "run_times": {"this_property": ["r²SCAN single point with band energies, 7 runs (10 atoms, 200 k-points): from 9 s (bands at 320 k-points) to 41 s (bands at 1,830 k-points) on 16 vCPUs (AMD EPYC), summing to 1.9 min.", "BoltzTraP2, band interpolation and Boltzmann transport, 4 runs (10 atoms, 7 bands): from 5 s (95 irreducible k-points) to 30 s (1,830 irreducible k-points) on 4 vCPUs (AMD EPYC), summing to 49 s.", "Together these used 34 vCPU-minutes."]}}